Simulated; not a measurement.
{"formula": "Mg2Zn3Ge", "space_group": "R-3m", "property": "relaxed structure and formation energy", "method": {"name": "r²SCAN", "program": "dft", "known_error": "On alloys and other crystals with few anions or none in our tests, it missed measured formation enthalpies by 0.05 eV per atom and volumes by 1.5% on average. Its competing phases and elements may have used any of our builds. Put on one zero, their energies agreed within 0.13 meV per atom in nine of ten, but about one magnetic run in fifty ended in another state."}, "notes": ["The hull is built from a list of measured and predicted phases of these elements, in the same method. Most of those were relaxed by a learned potential and then loosely by DFT, which in a few left the potential's cell as it was.", "The states at the Fermi level are averaged over about 0.1 eV.", "The formation energy is relative to hcp Mg, hcp Zn and diamond Ge.", "Our list of phases has no other structure of this formula, so none was compared."], "structure": {"cell": {"a": 5.033, "c": 14.06}, "sites": [["Mg", "6c", 0, 0, 0.3859], ["Zn", "9d", 0.5, 0, 0.5], ["Ge", "3a", 0, 0, 0]], "relaxed_in": "r²SCAN", "before_relaxation": {"source": "a calculated one from the Alexandria database", "space_group": "R-3m", "cell": {"a": 5.275, "c": 13.202}, "sites": [["Mg", "6c", 0, 0, 0.3793], ["Zn", "9d", 0.5, 0, 0.5], ["Ge", "3a", 0, 0, 0]]}}, "values": {"formation_energy_eV_per_atom": -0.049, "energy_above_hull_meV_per_atom": 128, "cohesive_energy_eV_per_atom": 2.0, "band_gap_eV": 0.0, "states_at_fermi_level_per_eV_per_atom": 0.29, "unenhanced_sommerfeld_coefficient_mJ_per_K2_per_mol_of_atoms": 0.68, "density_g_per_cm3": 5.13, "volume_Å3_per_atom": 17.14, "magnetic_order": "none", "dimensions_of_bonding": 3, "is_polar": false, "nearest_neighbours_Å": {"Zn–Zn": 2.52, "Zn–Ge": 2.76, "Mg–Zn": 2.98}, "neighbours": {"Mg": "9 Zn (6 at 2.98 and 3 at 3.41 Å), 3 Ge at 3.00 Å and 4 Mg (1 at 3.21 and 3 at 3.26 Å)", "Zn": "4 Zn at 2.52 Å, 2 Ge at 2.76 Å and 6 Mg (4 at 2.98 and 2 at 3.41 Å) [icosahedron]", "Ge": "6 Zn at 2.76 Å and 6 Mg at 3.00 Å [icosahedron]"}, "lowest_mixture_of_other_formulas": [{"formula": "Mg2Zn11", "space_group": "Pm-3", "share_of_atoms": 0.591, "formation_energy_eV_per_atom": -0.084, "structure_is_from": "the Materials Project"}, {"formula": "Mg2Ge", "space_group": "Fm-3m", "share_of_atoms": 0.364, "formation_energy_eV_per_atom": -0.351, "structure_is_from": "the Materials Project"}, {"formula": "Ge", "share_of_atoms": 0.045}], "energy_above_that_mixture_meV_per_atom": 128}, "notes_on_the_results": {"notes": ["DFT reaches this structure both by itself and after a learned potential has taken the relaxation's first steps. No distortion of lower symmetry was looked for, except any that an order of spins or orbitals brings, so the crystal may be unstable against one.", "No lower state came from starting with parallel spins."]}, "run_times": {"relaxation_and_ground_state": ["The learned potential PET-MAD, first guess at the structure, which DFT may not use (6 atoms): 18 s on 4 vCPUs (AMD EPYC).", "r²SCAN single point, 6 runs (6 atoms): from 6 s (7×7×7 k-mesh, light settings) to 14 s (7×7×7 k-mesh, spin-polarised, light settings) on 4 vCPUs, summing to 58 s.", "r²SCAN relaxation, 4 runs (6 atoms): from 6 s (5×5×5 k-mesh, 6 steps) to 25 s (432 k-points, 9 steps) on 4 vCPUs, summing to 50 s.", "r²SCAN relaxation (6 atoms, 1,024 k-points, 5 steps): 6 s on 16 vCPUs (AMD EPYC).", "r²SCAN single point with band energies (6 atoms, 448 k-points, bands at 247 k-points): 13 s on 4 vCPUs (AMD EPYC).", "Together these used 11 vCPU-minutes."]}}